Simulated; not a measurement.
{"formula": "Sr3Pd7In2", "space_group": "R-3m", "property": "optical response and colour of a metal", "method": {"name": "r²SCAN", "program": "dft", "known_error": "In our tests on 21 metals, its reflectance near 633 nm missed the measured one by 4 percentage points in the median, but by 19 to 28 in copper, TiN and AuAl₂, and in an earlier test by 38 in VN."}, "notes": ["The spectrum is that of independent particles, without local fields or spin–orbit coupling. The free electrons' damping isn't calculated, but taken as 0.1 eV. The transitions between bands are smeared by 0.1 eV, and their lifetimes, which would smooth peaks and dips, are left out.", "A reflectance is a flat surface's at normal incidence, and the colour is that of its mirror reflection in daylight. They and ε are means over polarisations. The film is free-standing and has that mean ε, and the sunlight is AM1.5G. The sphere is far smaller than the wavelength, and a value for a range is a mean over photon energy.", "The lowest plasmon is taken as the first energy at which ε₁ rises through zero with an ε₂ under 2, or under 5 if that zero is sharp. The strongest peak of energy loss can lie far higher."], "values": {"unscreened_plasma_energy_of_free_electrons_eV": 3.57, "least_unscreened_plasma_energy_over_polarisations_eV": 2.93, "polarisation_of_plasmon_and_onset": "along c", "lowest_plasmon_eV": 7.62, "interband_onset_eV": null, "reflectance_percent": {"450 nm": 51, "550 nm": 57, "633 nm": 58, "650 nm": 58}, "permittivity_at_633_nm": {"ε1": -3.4, "ε2": 19}, "interband_ε2": {"0.5 eV": 72, "0.75 eV": 39, "1 eV": 32, "1.25 eV": 19, "1.5 eV": 19, "2 eV": 18, "3 eV": 8.4, "5 eV": 5.0}, "plasmonic_quality_−ε1/ε2_at_633_nm": 0.19, "colour_CIELAB": {"L*": 80, "a*": -1, "b*": 5, "C*": 5}, "sunlight_absorbed_by_an_opaque_piece_percent": 40, "daylight_through_a_10_nm_film_percent": 29, "width_of_hyperbolic_range_eV": 0.0, "absorption_of_a_small_sphere_in_water_um2_per_um3": {"400 to 700 nm": 22, "700 to 1350 nm": 6.1}, "mean_interband_ε2_from_800_to_2500_nm": 32}, "structure": {"cell": {"a": 5.744, "c": 26.147}, "sites": [["Sr", "3a", 0, 0, 0], ["Sr", "6c", 0, 0, 0.1401], ["Pd", "3b", 0, 0, 0.5], ["Pd", "18h", 0.1657, 0.8343, 0.4153], ["In", "6c", 0, 0, 0.3325]], "relaxed_in": "r²SCAN", "starting_structure": "a calculated one from the Alexandria database"}, "ground_state": {"method": "r²SCAN", "program": "dft", "energy_above_hull_meV_per_atom": 31, "magnetic_order": "none"}, "notes_on_the_results": {"notes": ["The free electrons' plasma energy is 3.57 eV (2.9 across c and 4.6 along c). The plasmon is given for light polarised along c, where the crystal conducts best. With the transitions between bands, the lowest plasmon lies at 7.62 eV, where that polarisation's ε₁ rises through zero and ε₂, with the free electrons' part, is 1.6. By axis, the lowest plasmons are: none under 8 eV (a zero at 1.30 eV is too damped) across c and 7.62 eV along c.", "For light polarised along c, the ε₂ of the transitions between bands is already over 1 at 0.3 eV, the lowest energy that is looked at, so no onset is given. A clear window, in which it stays under 1 just above the plasmon, is looked for only where the plasmon lies under 5 eV.", "At 633 nm, by axis, ε is 0.02 + 21i across c and −10 + 14i along c. Depending on the polarisation, it reflects 55% across c and 66% along c, a contrast of 12 points by the unrounded values.", "The absorption of a small sphere of it in water has no strong, clear peak between 0.5 and 5 eV, but rises to 82 μm² per μm³ by 5 eV. The sphere's plasmon needs ε₁ near −3.5 and a small ε₂.", "From 1.31 eV to 1.95 eV, ε₁ is negative for one polarisation and positive for another, and that is the widest of several such stretches. But to count as hyperbolic it has to be larger in size than ε₂ in both, and no such range is 0.05 eV wide. Within that stretch it comes nearest at 1.80 eV, where ε is 3.5 + 18i across c and −12 + 15i along c."]}, "run_times": {"this_property": ["r²SCAN single point with independent-particle optics (12 atoms, 256 k-points, 215 bands, k·p interpolation between the k-points): 6.5 min on 4 vCPUs (Intel Xeon)."]}}